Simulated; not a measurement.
{"formula": "Bi2MoO6", "space_group": "Cmce", "property": "Seebeck coefficient against doping and temperature", "of": {"carriers": "electrons"}, "method": {"name": "Boltzmann equation at a constant relaxation time, on HSE06's bands with spin–orbit coupling, as our own script fitted them to its levels and r²SCAN's", "program": "The DFT code and BoltzTraP2 26.3.1", "known_error": "In our tests on 16 doped crystals with gaps under 1 eV in r²SCAN, it missed 66 measured coefficients by 20 μV/K in the median, and nine in ten by under 70."}, "notes": ["BoltzTraP2 interpolated the bands from 427 k-points that symmetry leaves distinct, and misses further points near the edges by about 2 meV.", "Each mass is that of one parabolic band with as many electrons and the same conductivity or Seebeck coefficient. Those are of the electrons alone, and count the undoped crystal's own among them.", "While one sign of carrier conducts, the coefficient depends on how the relaxation time changes with energy, and not on its length. The second set of values has scattering in proportion to the density of states, which in doped crystals missed measurements by more, nearly always falling short, and sometimes had the wrong sign.", "The highest power factor is sought among the dopings of 10¹⁷ to 10²¹ per cm³ that give the coefficient the carriers' own sign, and leave the Fermi level within 0.5 eV of the gap.", "Doping only moves the Fermi level in the static crystal's bands, which is crude at 10²¹ per cm³. Phonon drag and polarons are left out, and whether the crystal can be so doped or so heated isn't calculated.", "The remaining notes are on the crystal's structure and ground state.", "A real form can lie above another if it is made at high pressure or temperature. DFT can also misrank two forms, as r²SCAN puts rutile above anatase, and hcp Co above bcc."], "caution": "Some of these results are doubtful; see the notes after them.", "values": {"net_doping_per_cm3": [1e+18, 1e+19, 1e+20, 1e+21], "seebeck_coefficient_microvolt_per_K": {"300 K": [-462, -264, -79, null], "600 K": [-523, -324, -130, null], "900 K": [-494, -359, -164, null]}, "seebeck_coefficient_with_scattering_by_density_of_states_microvolt_per_K": {"300 K": [-446, -252, -74, null], "600 K": [-514, -316, -123, null], "900 K": [-527, -350, -154, null]}, "seebeck_coefficient_by_axis_microvolt_per_K": {"a": {"300 K": [-462, -264, -78, null], "600 K": [-522, -324, -129, null], "900 K": [-506, -358, -163, null]}, "b": {"300 K": [-364, -167, -6, null], "600 K": [-412, -233, -54, null], "900 K": [853, 59, -92, null]}, "c": {"300 K": [-462, -264, -79, null], "600 K": [-524, -325, -131, null], "900 K": [-506, -360, -165, null]}}, "conductivity_over_relaxation_time_1e18_per_ohm_m_s": {"300 K": [0.082, 0.81, 7.8, null], "600 K": [0.079, 0.78, 7.6, null], "900 K": [0.099, 0.76, 7.4, null]}, "conductivity_over_relaxation_time_by_axis_1e18_per_ohm_m_s": {"a": {"300 K": [0.14, 1.4, 13, null], "600 K": [0.13, 1.3, 13, null], "900 K": [0.16, 1.3, 12, null]}, "b": {"300 K": [0.00036, 0.003, 0.0082, null], "600 K": [0.00017, 0.0015, 0.0072, null], "900 K": [0.0028, 0.0013, 0.0062, null]}, "c": {"300 K": [0.11, 1.1, 10, null], "600 K": [0.1, 1.0, 10, null], "900 K": [0.13, 1.0, 9.8, null]}}, "undoped_seebeck_coefficient_microvolt_per_K": {"600 K": -611, "900 K": -415}, "undoped_seebeck_coefficient_with_scattering_by_density_of_states_microvolt_per_K": {"600 K": -879, "900 K": -588}, "undoped_seebeck_coefficient_by_axis_microvolt_per_K": {"a": {"600 K": -707, "900 K": -468}, "b": {"600 K": 1130, "900 K": 836}, "c": {"600 K": -692, "900 K": -462}}, "undoped_conductivity_over_relaxation_time_1e18_per_ohm_m_s": {"600 K": 0.0012, "900 K": 0.051}, "undoped_conductivity_over_relaxation_time_by_axis_1e18_per_ohm_m_s": {"a": {"600 K": 0.0018, "900 K": 0.081}, "b": {"600 K": 0.00017, "900 K": 0.0059}, "c": {"600 K": 0.0015, "900 K": 0.065}}, "undoped_carriers_of_each_sign_per_cm3": {"600 K": 1.3e+16, "900 K": 5.8e+17}, "fermi_level_above_the_conduction_band_bottom_eV": {"300 K": [-0.08, -0.01, 0.09, null], "600 K": [-0.2, -0.08, 0.08, null], "900 K": [-0.32, -0.16, 0.06, null]}, "conductivity_mass_in_electron_masses": {"300 K": [0.35, 0.35, 0.36, null], "600 K": [0.36, 0.36, 0.37, null], "900 K": [0.37, 0.37, 0.38, null]}, "seebeck_mass_in_electron_masses": {"300 K": [0.78, 0.76, 0.59, null], "600 K": [0.63, 0.62, 0.54, null], "900 K": [0.55, 0.55, 0.5, null]}, "highest_power_factor_over_relaxation_time_1e10_W_per_m_K2_s": {"300 K": 7.1, "600 K": 14, "900 K": 20}, "doping_at_that_power_factor_per_cm3": {"300 K": 3e+19, "600 K": 6e+19, "900 K": 9e+19}, "seebeck_coefficient_at_that_power_factor_microvolt_per_K": {"300 K": -166, "600 K": -171, "900 K": -170}, "gap_of_these_bands_eV": 1.02}, "structure": {"cell": {"a": 5.374, "b": 16.632, "c": 5.387}, "sites": [["Bi", "8f", 0, 0.1726, 0.4769], ["Mo", "4a", 0, 0, 0], ["O", "8e", 0.25, 0.2499, 0.25], ["O", "8e", 0.25, 0.4813, 0.25], ["O", "8f", 0, 0.1099, 0.0766]], "relaxed_in": "r²SCAN", "starting_structure": "a calculated one from the Materials Project"}, "ground_state": {"method": "r²SCAN", "program": "dft", "energy_above_hull_meV_per_atom": 59, "magnetic_order": "none"}, "notes_on_the_results": {"notes": ["The bands are r²SCAN's, corrected by a fit to HSE06's own levels at 62 k-points. Near the edges the fit misses a point that is left out of it by about 19 meV, on average.", "The bands have a gap of 1.02 eV, against a gap of 0.48 eV in r²SCAN with spin–orbit coupling.", "Within 0.3 eV of their bottom, the conduction bands have minima at Γ (one valley). Near the valence band's top the fit misses one of HSE06's own levels by 59 meV.", "The undoped crystal's own electrons and holes change the coefficient by 10 μV/K or more up to 10¹⁸ per cm³ at 900 K, and the second set's often at heavier doping and lower temperature too. Those values hang on the gap, and on giving electrons and holes the same relaxation time.", "The undoped values hang on the gap, and the coefficient above all on the assumption that electrons and holes have the same relaxation time. At 600 K they hold only for a perfect crystal, since a real one's defects can outnumber so few carriers. At 600 K the coefficient can be tens of μV/K off, since the sums count no state over 18 kT from the Fermi level. At 300 K the gap is too wide for the sums to give them.", "A null Seebeck coefficient at one doping is where the Fermi level would lie over 0.5 eV beyond the gap, which wasn't calculated.", "The values without an axis are for grains of all orientations side by side. It can conduct under 5% as well along b as it does at best, so the coefficient there is of little use, and a few carriers of the other sign can set it.", "The remaining notes are on the crystal's structure and ground state.", "The crystal lies 59 meV per atom above another structure of this formula, a measured one (COD 9011351) in space group Pca2_1.", "In r²SCAN, a gap as narrow as this crystal's is often half the real one, or less."]}, "run_times": {"this_property": ["r²SCAN+SOC single point with band energies, 9 runs (18 atoms, 72 k-points): from 15 s (bands at 8 k-points) to 40 s (bands at 42 k-points) on 16 vCPUs (AMD EPYC), summing to 4.6 min.", "Gaussian-process model of a hybrid's correction to the bands, 5 runs: 2 to 5 s each on 4 vCPUs (AMD EPYC), summing to 17 s.", "HSE06+SOC single point with band energies, 8 runs (18 atoms, 3×3×3 k-mesh, light settings): from 81 s to 2.5 min (both of those: bands at 6 k-points) on 32 vCPUs (AMD EPYC), summing to 13 min.", "BoltzTraP2, band interpolation and Boltzmann transport (18 atoms, 12 bands, 427 irreducible k-points): 5 s on 4 vCPUs (AMD EPYC).", "BoltzTraP2, band interpolation and search for valleys (18 atoms, 12 bands, 427 irreducible k-points): 4 s on 4 vCPUs (AMD EPYC).", "Together these used 8.3 vCPU-hours."]}}